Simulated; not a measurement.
{"formula": "NbMnAs", "space_group": "Pnma", "property": "magnetic ordering temperature, exchange couplings and magnons", "method": {"name": "r²SCAN linear response, with a classical Monte Carlo", "program": "The DFT code and UppASD 6.0.2"}, "notes": ["The spins are turned slightly, with all the electrons free to relax, and the energy is mapped on E = −Σ J e·e over pairs of unit vectors, so a positive J favours parallel spins.", "The Curie–Weiss temperature is much rougher than an ordering temperature, and can have the wrong sign where couplings compete.", "A coupling's neighbours are the number of such pairs that an atom of its first site has, on average.", "The remaining notes are on the crystal's structure and ground state.", "r²SCAN can give a metal moments that are too large, or that the real one lacks, and can choose the wrong order."], "caution": "Some of these results are doubtful; see the notes after them.", "values": {"neel_temperature_K": 506, "mean_field_temperature_K": 846, "curie_weiss_temperature_K": 252, "model_keeps_the_order": true, "magnon_bandwidth_meV": 249, "fastest_magnon_speed_km_per_s": 40, "mean_spins_with_what_they_induce_μB": {"Mn": 2.71}, "chief_couplings": [{"pair": "Mn–Mn", "distance_Å": 2.73, "neighbours": 2, "spins": "parallel", "J_meV": 57.3}, {"pair": "Mn–Mn", "distance_Å": 3.61, "neighbours": 2, "spins": "parallel", "J_meV": 17.4}, {"pair": "Mn–Mn", "distance_Å": 4.34, "neighbours": 2, "spins": "opposed", "J_meV": -18.5}, {"pair": "Mn–Mn", "distance_Å": 4.51, "neighbours": 4, "spins": "opposed", "J_meV": 15.5}, {"pair": "Mn–Mn", "distance_Å": 5.04, "neighbours": 2, "spins": "parallel", "J_meV": 13.4}, {"pair": "Mn–Mn", "distance_Å": 5.65, "neighbours": 4, "spins": "opposed", "J_meV": -22.4}]}, "structure": {"cell": {"a": 6.418, "b": 3.609, "c": 7.787}, "sites": [["Nb", "4c", 0.0362, 0.25, 0.1629], ["Mn", "4c", 0.1409, 0.25, 0.562], ["As", "4c", 0.2648, 0.25, 0.8649]], "relaxed_in": "r²SCAN", "starting_structure": "a calculated one from the Alexandria database"}, "ground_state": {"method": "r²SCAN", "program": "dft", "energy_above_hull_meV_per_atom": 2, "magnetic_order": "antiferromagnetic"}, "notes_on_the_results": {"notes": ["In this calculation it is a metal.", "All of one atom's couplings add up to: Mn +219 meV. In such a sum each counts as positive where it favours this order. The model fades them out between 12 and 24 Å, and each sum is of the faded ones, though the chief couplings are given whole. In the model, parallel spins lie 77 meV per spin above this order, with the structure held.", "This order isn't quite stable in the model, but cooling it in UppASD finds nothing that is lower by a thousandth of its energy.", "In one direction its order has next to no stiffness, since its layers or chains are hardly coupled or since couplings cancel, and a lone layer or chain of such spins never quite orders. So the Monte Carlo's figure is only an estimate: the temperature at which the order spreads across the finite sample that was simulated, or across one of its layers. Whether and where the real crystal orders would depend on its anisotropy and on quantum fluctuations, which are left out. Couplings that oppose this order cancel 42% of those that favour it. The Monte Carlo's figure is sensitive to errors in that share.", "The magnons are from linear spin-wave theory without anisotropy. The long waves' speed in the slowest direction couldn't be settled. The higher magnons would be broadened by the electrons' spin flips.", "The response is on a k-mesh of 500 points, with a smearing of 0.1 eV.", "A metal's distant couplings converge slowly. In our test on 142 metals of up to 16 atoms, by the force theorem, a k-mesh 1.5 times as fine, with the couplings faded out by 36 Å, changed the mean-field temperature by a median 1%. It changed those stiffnesses and magnon speeds that we would give as values by a median 3%, and one in ten by over 14%, and it reversed the order's stability against small turns in 9 of the metals."]}, "run_times": {"this_property": ["r²SCAN single point (12 atoms, 90 k-points, spin-polarised, light settings): 15 s on 4 vCPUs (AMD EPYC).", "r²SCAN single point with exchange couplings (12 atoms, 500 k-points, spin-polarised): 9.3 min on 16 vCPUs (Intel Xeon).", "UppASD, classical Heisenberg Monte Carlo temperature scan with the model's ground state and spin waves (4 spins and 2,552 couplings per cell, supercells of some thousands of spins): 6.0 min on 4 vCPUs (AMD EPYC).", "Together these used 2.9 vCPU-hours."]}}